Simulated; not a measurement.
{"formula": "ErMoO4F", "space_group": "P2_1/c", "property": "point defect", "of": {"defect": "Dy on Er's site"}, "method": {"name": "HSE06 supercell at one k-point, with the atoms held where r²SCAN left them after a search in PBEsol, and corrected for its size, with the 4f electrons of Dy held in the core, as many as Dy³⁺ has", "program": "VASP 6.6.1, with our DFT code for the band gap and the permittivities, and pydefect 0.10.1 for the correction", "known_error": "This sort of defect wasn't checked systematically, but donors' levels deeper than 0.1 eV were 0.3 eV from measured ones on average, and anion vacancies' 0.5 eV; any level at which the 4f shell of Dy gains or loses an electron is missing, and so is any charge that needs one."}, "notes": ["Charges from +2 to −2 were calculated, in a supercell of 84 atoms whose images lie 9.8 Å apart. There, at one mean-value k-point, away from Γ, VASP relaxed 15 defect structures with PBEsol, and then, with r²SCAN, the best at each charge that the defect held. A relaxation stops, often at its first step in the second functional, once it is predicted to gain under 4 meV more in the first or 8 meV in the second, and that gain is counted. One that runs out of steps may have up to 50 meV left. The size correction (after Kumagai and Oba) uses a static permittivity of 8.9 to 11.6 by axis.", "An electron that might trap itself beside it wasn't sought.", "The remaining notes are on the crystal's structure and ground state.", "Er is calculated as trivalent, with its 4f electrons held in the core, so their moment and levels are left out. Its PAW file is pslibrary's, regenerated with an added f projector that was set by agreement with VASP.", "The gap in r²SCAN is usually too narrow, but the 4f levels that are left out, above all Pr's and Tb's, can really lie inside a wide gap, and make the real one narrower still."], "caution": "Some of these results are doubtful; see the notes after them.", "values": {"stable_charges": null, "transition_levels": null}, "structure": {"cell": {"a": 5.161, "b": 12.183, "c": 6.587, "beta": 113.22}, "sites": [["Er", "4e", 0.1388, 0.0506, 0.3006], ["Mo", "4e", 0.4221, 0.1437, 0.871], ["O", "4e", 0.1905, 0.0651, 0.9625], ["O", "4e", 0.2602, 0.6536, 0.4039], ["O", "4e", 0.3081, 0.2219, 0.2945], ["O", "4e", 0.4976, 0.069, 0.6628], ["F", "4e", 0.0427, 0.5984, 0.9623]], "relaxed_in": "r²SCAN", "starting_structure": "a calculated one from the Materials Project"}, "ground_state": {"method": "r²SCAN", "program": "our DFT code", "energy_above_hull_meV_per_atom": 0, "magnetic_order_without_4f_moments": "none"}, "notes_on_the_results": {"notes": ["VASP then ran HSE06 on two of the defect's structures and on the perfect cell, with the atoms held. Those are the states that were stable in r²SCAN or might become so, and the hybrid hasn't tested any other charge. The valence-band top is the perfect cell's highest level, moved by r²SCAN's step from its k-point to the true top, and the gap of 5.2 eV is HSE06's by our DFT code. The 4f electrons of Er are held in the core, so any band edge, level or trapping that they would bring is left out.", "Its levels in HSE06 aren't settled, since the study in r²SCAN, with self-interaction taken out, traps a hole on it, and the hybrid binds it less than that study does, and by under 0.6 eV if at all, on a structure from that study.", "Counting from the valence-band top, the study from r²SCAN's energies, in the same gap, has (+1/0) at 0.69 eV. That study's energy at a charge of +1 isn't plain r²SCAN's, whose self-interaction tends to spread a carrier. The trapped hole's energy is taken from its orbital, as calculated in the same structure without that carrier. Not all of that study's levels are settled.", "These further numbers aren't settled. By HSE06's own states, at +1 and 0, (+1/0) lies 0.33 eV above the valence-band top."]}, "run_times": {"this_property": ["Our DFT code, r²SCAN single point (28 atoms, 24 k-points): 15 s on 4 vCPUs (AMD EPYC).", "Our DFT code, HSE06 single point with band energies (28 atoms, 18 k-points, bands at 3 k-points): 3.5 min on 16 vCPUs (AMD EPYC).", "Our DFT code, r²SCAN single point with band energies (28 atoms, 48 k-points, bands at 4 k-points): 10 s on 16 vCPUs (AMD EPYC).", "Our DFT code, r²SCAN DFPT Γ-point phonons, permittivity and Born charges with their ground state (28 atoms, 24 k-points): 32 min on 16 vCPUs (Intel Xeon).", "pydefect, finite-size charge corrections, 20 runs: 2 to 6 s each on 4 vCPUs, summing to 54 s.", "Its runs, timed or not, include those on the perfect crystal, and the semilocal search for the defect's structures."]}}